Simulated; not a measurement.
{"material": "amorphous Al₈₁Hf₁₄Zr₅ oxide", "family": "amorphous high-κ oxides", "design": {"base": "Al", "second": "Hf", "second_percent": 14, "third": "Zr", "third_percent": 5, "fourth": null, "fourth_percent": 0, "nitrogen": 0}, "nominal_atomic_percent": {"Al": 31.21, "Hf": 5.39, "O": 61.46, "Zr": 1.93}, "method": "The learned potential PET-MAD-S 1.6 cooled 6 melts of about 100 atoms (starting temperature 3000 to 3300 K) at 65 to 72 K/ps, with its pressure corrected to DFT's, to 45% of their starting temperature, and then to 300 K in a few ps. r²SCAN+rVV10 then relaxed each glass's atoms and volume at 0 K. Springs kept the hot anions from pairing. So fast a quench leaves more disorder than a real glass has, and the composition may really crystallise or unmix. VASP then calculated the cells in r²SCAN+rVV10 at one k-point, without spin. A cell counts as relaxed if no force is over 0.15 eV/Å. A learned potential proposes how the ions follow a strain or a field, and directions in which it slides are pinned. That can leave one cell's modulus a fifth too high. The moduli are Voigt's averages, an upper bound. Neighbours are counted within 1.32 times the cation's usual distance to its three nearest anions, and their means are over the cations. The mean bond length averages each kind of bond's median. The formation energy is from the elements' crystals and molecules, whose runs had their own cutoff and k-meshes, with no correction. The electrons' responses are plain r²SCAN's. The spectrum is of independent electrons on a finer mesh, with the empty bands raised by HSE06's shift. Tauc's line is fitted where α is 30,000 to 200,000 per cm, and no gap is given where it ends well below the cells' lowest transitions. The index is at 633 nm, from ε∞ in a finite field, with that spectrum's dispersion.", "check_against_measurements": {"summary": "Against measurements on dense films and bulk glasses of oxides and oxynitrides, this method's mean error, and its root-mean-square error in a change, were: density 1% low and 5% (45 cases); Young's modulus 18% low and 21% (29 cases); index 1% high and 3% (34 cases); dielectric constant κ 3% low and 37% (76 cases); Tauc gap 13% low and 23% (31 cases, and 1 with no value). Over amorphous materials of all sorts, they were 1% high and 2% for 50 bond lengths, and 1% high and 13% for 53 coordination numbers. No formation energy or thermal conductivity was compared.", "properties": {"density": {"bar": "met", "least_change_taken_as_resolved": "12%"}, "Young's modulus": {"bar": "missed, with an error in a change of 21% (23% among films), against a bar of 11% and 64% for predicting no change", "least_change_taken_as_resolved": "26%"}, "refractive index": {"bar": "missed, with an error in a change of 4.1% among films, against a bar of 3.5% and 19% for predicting no change", "least_change_taken_as_resolved": "7%"}, "dielectric constant κ": {"bar": "missed, with an error in a change of 37% (45% among films), against a bar of 15% and 90% for predicting no change", "least_change_taken_as_resolved": "57%"}, "Tauc gap": {"bar": "missed, with an error in a change of 23%, against a bar of 9% and 39% for predicting no change", "least_change_taken_as_resolved": "26%"}, "mean bond length": {"bar": "missed, with an error in a change of 2.7% among films, against a bar of 2% and 22% for predicting no change", "least_change_taken_as_resolved": "4%"}, "mean coordination number": {"bar": "missed, with an error in a change of 13% (15% among films), against a bar of 10% and 69% for predicting no change", "least_change_taken_as_resolved": "17%"}}}, "density_g_per_cm3": {"mean": 4.412, "standard_error": 0.068, "cells": 6}, "youngs_modulus_gpa": {"mean": 155.279, "standard_error": 4.939, "cells": 6}, "refractive_index": {"mean": 1.781, "standard_error": 0.013, "cells": 4}, "static_dielectric_constant": {"mean": 11.212, "standard_error": 0.385, "cells": 4}, "tauc_gap_ev": {"mean": 5.651, "standard_error": 0.124, "cells": 4}, "mean_coordination": {"mean": 4.948, "standard_error": 0.021, "cells": 6}, "mean_bond_length_angstrom": {"mean": 1.887, "standard_error": 0.002, "cells": 6}, "formation_energy_ev_per_atom": {"mean": -3.318, "standard_error": 0.005, "cells": 6}, "reuss_lower_bound_on_youngs_modulus_gpa": 140.455, "neighbours": {"Al": {"O": {"number": 4.548, "median_distance_angstrom": 1.803}}, "Hf": {"O": {"number": 6.625, "median_distance_angstrom": 2.124}}, "O": {"Al": {"number": 2.311, "median_distance_angstrom": 1.803}, "Hf": {"number": 0.573, "median_distance_angstrom": 2.124}, "Zr": {"number": 0.219, "median_distance_angstrom": 2.157}}, "Zr": {"O": {"number": 6.75, "median_distance_angstrom": 2.157}}}, "spectrum": {"note": "Near and below the gap it includes the defect states that so fast a quench leaves.", "photon_energy_ev": [4.7, 5.2, 5.7, 6.2, 6.7, 7.2, 7.7, 8.2, 8.7], "epsilon_2": [0.0, 0.006, 0.032, 0.148, 0.49, 0.917, 1.528, 1.971, 2.272]}, "notes_on_the_results": {"remarks": ["HSE06's highest filled and lowest empty levels at Γ, which may be a defect's, lie 5.42, 5.12, 5.72, 5.59 eV apart in the cells. It puts the six levels on each side of the gap 1.20 eV further apart, on average, than r²SCAN does.", "Tauc's line is fitted to the cells' mean r²SCAN spectrum of independent electrons, raised by that much, where α is 30,000 to 200,000 cm⁻¹. α first reaches 10,000 cm⁻¹ at 5.95 eV and 100,000 cm⁻¹ at 6.90 eV.", "The cells' own indices are 1.760, 1.811, 1.759, 1.794, and those cells' mean density is 4.442 g/cm³."]}, "run_times": ["melt and quench on the learned potential PET-MAD-S 1.6 (with VASP's single points, to correct its pressure), 6 runs (96 to 104 atoms): 2,673 to 6,581 s each on 4 vCPUs (AMD EPYC, Intel Xeon).", "r²SCAN+rVV10 relaxation in VASP, 6 runs (96 to 104 atoms): 238 to 463 s each on 16 vCPUs (AMD EPYC, Intel Xeon).", "r²SCAN response to a field in VASP, 4 runs (96 to 101 atoms): 1,015 to 1,148 s each on 16 vCPUs (AMD EPYC).", "r²SCAN+rVV10 force constants in VASP, 4 runs (96 to 101 atoms): 435 to 530 s each on 16 vCPUs (AMD EPYC, Intel Xeon).", "r²SCAN+rVV10 elastic constants in VASP, 6 runs (96 to 104 atoms): 572 to 1,373 s each on 16 vCPUs (AMD EPYC, Intel Xeon).", "HSE06 levels in VASP, 4 runs (96 to 101 atoms): 77 to 168 s each on 16 vCPUs (AMD EPYC).", "r²SCAN optical spectrum in VASP, 4 runs (96 to 101 atoms): 394 to 507 s each on 16 vCPUs (AMD EPYC)."]}